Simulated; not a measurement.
{"formula": "Na2Ge2S5", "space_group": "Cmcm", "property": "lattice thermal conductivity", "of": {"temperature_K": 300}, "method": {"name": "the phonons' Boltzmann equation with three-phonon, four-phonon and isotope scattering, and wave-like tunnelling between branches, on forces from r²SCAN", "program": "The DFT code, phono3py 4.13 and FourPhonon 1.3, with our own scripts for the force constants", "known_error": "In our tests near 300 K, some in PBEsol, crystals that were too anharmonic for this method or had imaginary modes came out at 0.3 to 4 times the measured value."}, "notes": ["An element's sites are numbered in the order in which the structure lists them.", "Wavevectors q are in the reciprocal axes of the conventional cell.", "The remaining notes are on the crystal's structure and ground state.", "A real form can lie above another if it is made at high pressure or temperature. DFT can also misrank two forms, as r²SCAN puts rutile above anatase, and hcp Co above bcc.", "The gap in r²SCAN is typically 20 to 30% too narrow, by our tests."], "caution": "Some of these results are doubtful; see the notes after them.", "values": {"conductivity_W_per_m_K": null}, "structure": {"cell": {"a": 12.898, "b": 12.924, "c": 10.589}, "sites": [["Na", "8e", 0.1486, 0, 0], ["Na", "8g", 0.1635, 0.2524, 0.25], ["Ge", "8f", 0, 0.2554, 0.5807], ["Ge", "8g", 0.1384, 0.546, 0.25], ["S", "4c", 0, 0.4436, 0.25], ["S", "4c", 0, 0.8462, 0.25], ["S", "8f", 0, 0.1571, 0.0829], ["S", "8g", 0.2255, 0.9522, 0.25], ["S", "16h", 0.1446, 0.3524, 0.5779]], "relaxed_in": "r²SCAN", "starting_structure": "a measured one from the Crystallography Open Database"}, "ground_state": {"method": "r²SCAN", "program": "dft", "energy_above_hull_meV_per_atom": 7, "magnetic_order": "none"}, "notes_on_the_results": {"notes": ["The conductivity isn't settled, since at 300 K the calculated widths of its phonons are on average 9.2% of their frequencies, and we trust this perturbation theory only up to 8%. Without four-phonon scattering, whose calculated rates are unsure once they are so high, the mean width would be 5.9%. The fitted force constants give no imaginary phonon.", "The solution itself came to 0.48 W/(m K), as a mean over directions. That and the figures below may be far off, and count as no values. In our tests, crystals that were too anharmonic mostly came out at 0.4 to 0.9 times their measured conductivities, but CuI at 4 times. The force constants were fitted to the forces in 40 randomly displaced supercells, with Born charges found by perturbation theory with r²SCAN.", "By direction, the solution came to 0.39 W/(m K) along a, 0.41 along b and 0.64 along c.", "The heat capacity is 1.53 MJ/(m³ K). In displacements as large as classical thermal motion's, the cubic forces are 20% of the harmonic ones. The strongest bonds set that figure, which says little of a loosely held atom. Over all the modes, most of which carry little heat, the phonons' widths are on average 9.2% of their frequencies, and would be 5.9% without four-phonon scattering. Four-phonon collisions make 26% of the scattering of those that carry the heat.", "Half of the heat is carried by phonons below 25 cm⁻¹, and nine tenths below 124, in a spectrum that reaches 461 and whose widest gap runs from 215 to 338. Half is carried by free paths of over 8.3 nm, in modes that hold 0.52% of the heat capacity. Half is carried by phonons that are faster than 1.6 km/s, and half by those that live longer than 5.1 ps. These medians follow whichever modes still carry the heat, so more scattering can raise them.", "By frequency, in steps of 20 cm⁻¹ from zero, the shares of the heat are 29, 45, 10, 1, 2, 2, 3, 2, 1 and 1%, with 4% above 200. By branch, counted from the lowest at each wavevector, the first 6 carry 19, 38, 14, 3, 2 and 1%, and the other 102 together 24%.", "These are the 8 modes with the largest shares of the heat on this mesh of 90 wavevectors, each with its number of equivalent wavevectors, its frequency, speed and lifetime, and their joint share: branch 2 at q = (0, 0, 1/5), ×2, 9 cm⁻¹, 1.6 km/s, 64 ps, 9.5%; branch 3 at q = (0, 0, 1/5), ×2, 23 cm⁻¹, 3.1 km/s, 14 ps, 7.2%; branch 2 at q = (1/3, 1/3, 1/5), ×8, 25 cm⁻¹, 2.0 km/s, 5.5 ps, 5.4%; branch 2 at q = (0, 1/3, 1/5), ×4, 21 cm⁻¹, 1.8 km/s, 12 ps, 5.2%; branch 2 at q = (1/3, 0, 0), ×2, 19 cm⁻¹, 2.3 km/s, 12 ps, 5.2%; branch 1 at q = (1/3, 0, 1/5), ×4, 21 cm⁻¹, 2.0 km/s, 7.0 ps, 3.8%; branch 2 at q = (0, 1/3, 0), ×2, 18 cm⁻¹, 2.1 km/s, 7.0 ps, 2.8%; branch 2 at q = (0, 0, 2/5), ×2, 20 cm⁻¹, 1.6 km/s, 17 ps, 2.2%. The modes nearest Γ also stand for the longer waves that the mesh misses, so their shares, and those of the lowest frequencies, depend on the mesh. The four-phonon rates are sampled at random, so the lifetime and share of a mode that is scattered mostly that way can be far off.", "It would be 25% higher without four-phonon scattering, 1% higher with one isotope of each element, and the same by relaxation times, which treat every collision as resisting the flow. Tunnelling between modes gives 47% of it, or 0.23 W/(m K), which is left out of the shares of the heat above. Our own correction for the longest sound waves, which phono3py's mesh samples poorly, gives 9% of the conductivity. In grains of 100 nm, whose walls scatter every phonon, it is 0.44 W/(m K), or 92% as much. That includes 0.23 W/(m K) of tunnelling, which was calculated again with the walls' scattering added to the modes' widths. Of the heat in those grains, tunnelling aside, half is carried below 26 cm⁻¹ and nine tenths below 132, and the lowest three branches carry 66%. With tunnelling, the conductivity within such a grain is 0.38 W/(m K) along a, 0.40 along b and 0.55 along c. Tunnelling isn't calculated again for the mean values without four-phonon scattering and with one isotope of each element, but is held at 0.23 W/(m K).", "By the fitted force constants, the lowest optical mode at Γ is 26 cm⁻¹, with 49% of its kinetic energy on S (17% on S4 and 16% on S5), 32% on Ge (21% on Ge1 and 10% on Ge2) and 19% on Na (14% on Na2); and the lowest mode of the waves that double the cell, at the zone-boundary point q = (1, 0, 0), is 13 cm⁻¹, moving the atoms mostly along c, with 42% of its kinetic energy on S (17% on S5 and 13% on S3), 42% on Ge (33% on Ge1) and 16% on Na (11% on Na2). Under 40 cm⁻¹ the fit can be off by tens of cm⁻¹, and can hide a weak instability. A mode can be low because its atoms are heavy, so these shares needn't show which atom is held most loosely.", "At 300 K its phonons are strongly damped. Heat then also shifts their frequencies, which is left out, and can change the value by a third or more.", "In its harmonic spectrum, by frozen waves, a mode at Γ or on the zone's boundary is too soft, beside the calculation's noise, to be sure of its frequency or that it's real.", "The remaining notes are on the crystal's structure and ground state.", "The crystal lies 7 meV per atom above another structure of this formula, one built by analogy with a form of Na₂Ge₂Se₅, in space group Pna2_1."]}, "run_times": {"this_property": ["Drawing of randomly displaced supercells: 3 s on 4 vCPUs (AMD EPYC).", "r²SCAN single point, 44 runs: from 10 s (144 atoms, 2 k-points) to 3.3 min (180 atoms, 2×2×2 k-mesh) on 16 vCPUs, summing to 33 min.", "r²SCAN DFPT permittivity and Born charges with their ground state (36 atoms, 16 k-points, further k-points of its own for the field's response): 81 s on 16 vCPUs (Intel Xeon).", "phono3py and FourPhonon, phonon Boltzmann transport with three-phonon scattering and randomly sampled four-phonon processes, after a fit of force constants to given forces (36 atoms, 90 three-phonon q-points): 5.0 min on 16 vCPUs (Intel Xeon).", "Together these used 11 vCPU-hours."]}}